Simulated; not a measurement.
{"formula": "SrBiMnFeO6", "space_group": "R3", "property": "Bader charges", "method": {"name": "r²SCAN+U (U = 1.7 eV on Mn and 2.5 eV on Fe), with Bader's analysis of the density", "program": "our DFT code", "known_error": "In our tests on over 100 crystals, our DFT code's and VASP's mean charges of an element differed by 0.01 e in the median, and by about 0.3 e at most, in perchlorates, where our DFT code's match a calculation with all the electrons."}, "notes": ["A Bader charge is not an oxidation state: in a salt it's usually smaller, and in an alloy it also counts how the atoms share the space.", "Our own script averages the atoms' charges, and gives any maximum of the density on a bond between two like atoms of a non-metal or metalloid to those atoms.", "The values leave out spin–orbit coupling.", "The remaining notes are on the crystal's structure and ground state.", "In our tests on oxides, the gap in r²SCAN with a U missed measured ones by 0.5 eV on average, and was about as often too wide as too narrow.", "r²SCAN+U can choose the wrong magnetic order, or give one to a crystal that really has none."], "structure": {"cell": {"a": 5.507, "c": 13.349}, "sites": [["Sr", "3a", 0, 0, 0], ["Bi", "3a", 0, 0, 0.4788], ["Mn", "3a", 0, 0, 0.2518], ["Fe", "3a", 0, 0, 0.7533], ["O", "9b", 0.0214, 0.554, 1.0109], ["O", "9b", 0.1139, 0.3425, 0.8399]], "relaxed_in": "r²SCAN+U (U = 1.7 eV on Mn and 2.5 eV on Fe)", "starting_structure": "a calculated one from the Materials Project"}, "values": {"mean_charges_e": {"Sr": 1.63, "Bi": 1.95, "Mn": 1.99, "Fe": 1.94, "O": -1.25}, "mean_basin_volumes_Å3": {"Sr": 15.1, "Bi": 17.0, "Mn": 6.7, "Fe": 7.3, "O": 11.8}}, "ground_state": {"method": "r²SCAN+U", "program": "our DFT code", "energy_above_hull_meV_per_atom": 8, "magnetic_order": "ferromagnetic"}, "run_times": {"this_property": ["Our DFT code, r²SCAN+U single point with Bader charges (10 atoms, 8×8×8 k-mesh, spin-polarised): 29 s on 16 vCPUs (AMD EPYC)."]}}